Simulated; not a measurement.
{"formula": "La2O3", "space_group": "P-3m1", "property": "a dopant's or impurity's charge states, levels and formation energy", "of": {"defect": "In on La's site"}, "series": ["Guests on La's site in La2O3 (P-3m1)", "In on La's site in different crystals"], "results": {"r²SCAN": {"method": {"name": "r²SCAN supercell at one k-point, searched from several starting structures in PBEsol, corrected for its size, and set against HSE06's band edges, with the energies of the states that are stable or nearly so from a larger supercell of 120 atoms", "program": "VASP 6.6.1 for the supercells and the alignment of the band edges, and our DFT code for the host's permittivities, gap in HSE06 and competing phases, with our own scripts for the search, the relaxations and the size correction", "known_error": "As it's run here, against 16 measured levels of s and p elements on a site (12 in Si or Ge), this method was 0.09 eV off on average, or 7% of the gap (34% at worst), where guessing mid-gap is 31% off. That passed our mark. It gave no value for 2 more. The tests of the method as it's run here weren't blind: the calculation, and our rules for which values count, were refined after results on those cases had been seen, though nothing was fitted to them. Formation energies were checked only for 8 interstitial 3d metals in Si, and were 0.43 eV (16%) from measured ones on average, and mostly too low.", "formation_energies": "They are VASP's, all lowered by 0.13 eV, which is our DFT code's difference from it on single points at a charge of 0, each with its own elements. That is because VASP's PAW files here are lighter."}, "values": {"host_band_gap_in_HSE06_eV": 5.28, "stable_charges": [2, 0, -2], "further_charges_may_be_stable": true, "transition_levels": [{"charges": "+2/0", "above_valence_band_eV": 1.08, "below_conduction_band_eV": 4.21}, {"charges": "0/-2", "above_valence_band_eV": 3.56, "below_conduction_band_eV": 1.72}], "formation_energy_with_fermi_level_at_valence_band_top_eV": {"+2": -1.01, "0": 1.14, "-1": 4.74, "-2": 8.26}, "formation_energy_with_fermi_level_in_mid_gap_eV": 1.14, "growth_for_these_energies": {"favours_the_defect": "most", "chemical_potentials_from_elements_at_0_K_eV": {"In": -3.14, "La": -7.53}, "in_equilibrium_with": ["solid LaInO₃ from the Materials Project"]}}, "bader_charges": {"method": "Bader's partition of r²SCAN's density in our DFT code, on VASP's structures and spins, in units of e. They are usually much smaller than formal charges.", "by_the_cell's_charge": {"+3": {"guest": 1.89, "atom_that_it_replaces": 2.09, "nearest_neighbours": [{"element": "O", "count": 6, "mean_charge": -1.2, "in_the_perfect_crystal": -1.4}]}, "+2": {"guest": 1.87, "atom_that_it_replaces": 2.09, "nearest_neighbours": [{"element": "O", "count": 5, "mean_charge": -1.23, "in_the_perfect_crystal": -1.38}]}, "0": {"guest": 1.83, "atom_that_it_replaces": 2.09, "nearest_neighbours": [{"element": "O", "count": 4, "mean_charge": -1.35, "in_the_perfect_crystal": -1.37}]}, "−2": {"guest": 0.76, "atom_that_it_replaces": 2.09, "nearest_neighbours": [{"element": "O", "count": 5, "mean_charge": -1.39, "in_the_perfect_crystal": -1.4}]}}}, "second_code": {"method": "Our DFT code repeated the stable states in r²SCAN as single points on VASP's structures and spins, with its own PAW files and its own energies of the elements. It then searched each for a lower electronic state, with the spin free and the atoms held. The structures, the band edges, any change in a larger supercell and any hydrogen-like estimate are taken from the first calculation, so those aren't checked.", "levels_above_valence_band": {"(+2/0)": {"VASP_eV": 1.08, "dft_eV": 1.1, "difference_as_percent_of_the_gap": 0.4}, "(0/−2)": {"VASP_eV": 3.56, "dft_eV": 3.59, "difference_as_percent_of_the_gap": 0.6}}, "formation_energy_from_the_elements_in_mid_gap": {"VASP_eV": 5.66, "dft_eV": 5.53, "difference_as_percent": -2.4}, "search_by_charge": {"+3": "It found no state more than 0.05 eV lower.", "+2": "It found no state more than 0.05 eV lower.", "0": "It found no state more than 0.05 eV lower.", "−2": "It found no state more than 0.05 eV lower."}}, "g0w0": {"method": "Our DFT code ran G₀W₀ from r²SCAN, without spin–orbit coupling, on the host's own cell, with a k-mesh of 5×5×4, and on the defect's closed shells, with the supercell's 60 sites and one k-point. A closed shell's quasiparticle gives the level with the atoms held, and our own code corrects that for the cell's size, taking its charge as a point. VASP's energy of the relaxation that follows is added where an electron leaves, and subtracted where one arrives. A level that takes several electrons at once is the mean of its steps. These levels weren't converged in the cell's size or checked against measurements, and a d or f level can depend strongly on the functional from which G₀W₀ starts.", "host's_gap_eV": 5.56, "levels": {"(0/−2)": {"r²SCAN's_level_as_percent_of_HSE06's_gap": 67, "G₀W₀'s_level_above_its_valence_band_eV": 3.6, "as_percent_of_its_gap": 65, "steps": [{"from_charge": 0, "to_charge": -1, "G₀W₀'s_level_with_the_atoms_held_eV": 4.81, "r²SCAN's_relaxation_energy_eV": 1.09, "change_in_a_larger_supercell_eV": 0.01}, {"from_charge": -2, "to_charge": -1, "G₀W₀'s_level_with_the_atoms_held_eV": 2.2, "r²SCAN's_relaxation_energy_eV": 1.26, "change_in_a_larger_supercell_eV": 0.01}]}}}}, "HSE06": {"method": {"name": "HSE06 supercell at one k-point, with the atoms relaxed from where r²SCAN left them after a search in PBEsol, and corrected for its size, with r²SCAN's changes of energy in a larger supercell of 120 atoms", "program": "Our DFT code, after the semilocal runs in VASP 6.6.1, with our own scripts for the search, the relaxations and the size correction", "known_error": "As it's run here, against 18 measured levels of s and p elements on a site (13 in Si or Ge), this method was 0.08 eV off on average, or 9% of the gap (36% at worst), and mostly too high, where guessing mid-gap is 32% off. That passed our mark. The tests of the method as it's run here weren't blind: the calculation, and our rules for which values count, were refined after results on those cases had been seen, though nothing was fitted to them."}, "values": {"host_band_gap_eV": 5.23, "stable_charges": [2, 0, -2], "further_charges_may_be_stable": true, "transition_levels": [{"charges": "+2/0", "above_valence_band_eV": 1.2, "below_conduction_band_eV": 4.03}, {"charges": "0/-2", "above_valence_band_eV": 3.56, "below_conduction_band_eV": 1.67}]}}, "DD-RSH-CAM": {"method": {"name": "DD-RSH-CAM supercell at one k-point, with the atoms relaxed from where r²SCAN left them after a search in PBEsol, and corrected for its size, with r²SCAN's changes of energy in a larger supercell of 120 atoms", "program": "Our DFT code, after the semilocal runs in VASP 6.6.1, with our own scripts for the search, the relaxations and the size correction", "known_error": "As it's run here, against 16 measured levels of s and p elements on a site (13 in Si or Ge), this method was 0.10 eV off on average, or 10% of the gap (42% at worst), and mostly too high, where guessing mid-gap is 31% off. That passed our mark. It gave no value for 2 more. The tests of the method as it's run here weren't blind: the calculation, and our rules for which values count, were refined after results on those cases had been seen, though nothing was fitted to them."}, "values": {"host_band_gap_eV": 6.23, "stable_charges": [2, 0, -2], "further_charges_may_be_stable": true, "transition_levels": [{"charges": "+2/0", "above_valence_band_eV": 1.98, "below_conduction_band_eV": 4.25}, {"charges": "0/-2", "above_valence_band_eV": 4.3, "below_conduction_band_eV": 1.93}]}}}, "formation_energy_from_the_elements_in_mid_gap": {"about": "The guest comes from its element at 0 K, and any atom that it replaces returns to its own, so no compound limits their chemical potentials. The Fermi level is in the middle of HSE06's gap, and each method has its own lowest charge there. The elements have r²SCAN's structures and magnetic orders in each method, but for weak moments and moves worth under 0.05 eV, and any change that r²SCAN found in a larger supercell is added in each. Unless it's noted otherwise, the r²SCAN and rev-vdW-DF2 values are VASP's, shifted by our DFT code's difference from it on single points in r²SCAN. The HSE06 value comes from the same code and supercells as its levels, with no dispersion forces. The rev-vdW-DF2 value comes from single points in VASP on r²SCAN's structures and spins, at each charge within 0.5 eV of the lowest in r²SCAN. HSE06's and rev-vdW-DF2's formation energies haven't been checked against measurements. HSE06's value rests on elemental La, and a hybrid is poorly suited to a metal with partly filled d bands.", "r²SCAN": {"program": "VASP, shifted towards our DFT code", "charge": 0, "energy_eV": 5.53}, "HSE06": {"program": "our DFT code", "charge": 0, "energy_eV": 5.65, "by_charge_with_fermi_level_at_valence_band_top_eV": {"+2": 3.24, "0": 5.65, "−2": 12.78}}, "rev-vdW-DF2": {"program": "VASP, shifted towards our DFT code", "charge": 0, "energy_eV": 5.55}, "agreement": {"on_the_sign": "they agree", "spread_eV": 0.12, "spread_as_percent_of_the_mean_size": 2}}, "explaining_quantities": {"about": "These are for the first supercell, and the charges that came out stable, except those whose energy is only an estimate. Each functional relaxes from the last one's structure, and stops once it's predicted to gain under 8 meV more (16 in r²SCAN, after its first step), so distances may be a few hundredths of an Å off its own minimum, or still the last one's. One k-point can split bonds that should be equal, by as much as 6% for a soft centre in a narrow gap, and so a splitting of that size doesn't show a real distortion. A guest's move off its site may be false too. Orbitals are Kohn–Sham ones at the supercell's one k-point, which misses the band edges, and count from that functional's own valence-band top with no correction for the cell's charge, so they aren't transition levels. The nearest atoms needn't all be bonded.", "host_band_edges_on_r²SCAN's_structure_with_the_mean_potentials_aligned": {"r²SCAN": {"valence_band_top_eV": 0.0, "conduction_band_bottom_eV": 4.24}, "HSE06": {"valence_band_top_eV": -0.69, "conduction_band_bottom_eV": 4.59}}, "host_static_permittivity_in_r²SCAN_principal_values": [26.0, 26.0, 26.7], "r²SCAN": {"moments_and_shares": "within VASP's atomic spheres", "nearest_atoms_of_the_replaced_atom_Å": {"O": [2.36, 2.36, 2.36, 2.45, 2.73, 2.73, 2.73]}, "by_charge": {"+3": {"is_settled": false, "nearest_atoms_Å": {"O": [2.22, 2.23, 2.24, 2.26, 2.28, 2.3, 2.82]}, "guest_off_its_site_Å": 0.49, "largest_move_of_a_host_atom_Å": 1.21, "the_cell's_moment_μB": 1, "moment_on_the_guest_μB": -0.01, "highest_filled_orbital": {"eV": -0.08, "percent_on_the_guest": 1}, "lowest_empty_orbital": {"eV": 0.31, "percent_on_the_guest": 0}}, "+2": {"nearest_atoms_Å": {"O": [2.09, 2.1, 2.17, 2.2, 2.24, 3.05, 3.41]}, "guest_off_its_site_Å": 0.55, "largest_move_of_a_host_atom_Å": 1.86, "the_cell's_moment_μB": 0, "highest_filled_orbital": {"eV": -0.03, "percent_on_the_guest": 0}, "lowest_empty_orbital": {"eV": 3.53, "percent_on_the_guest": 13}}, "0": {"nearest_atoms_Å": {"O": [2.07, 2.07, 2.08, 2.21, 3.19, 3.2, 3.2]}, "guest_off_its_site_Å": 0.4, "largest_move_of_a_host_atom_Å": 0.23, "the_cell's_moment_μB": 0, "highest_filled_orbital": {"eV": -0.03, "percent_on_the_guest": 0}, "lowest_empty_orbital": {"eV": 3.5, "percent_on_the_guest": 40}}, "-2": {"nearest_atoms_Å": {"O": [2.42, 2.43, 2.43, 2.95, 2.95, 2.96, 3.43]}, "guest_off_its_site_Å": 0.24, "largest_move_of_a_host_atom_Å": 0.74, "the_cell's_moment_μB": 0, "highest_filled_orbital": {"eV": 1.9, "percent_on_the_guest": 41}, "lowest_empty_orbital": {"eV": 4.31, "percent_on_the_guest": 0}}}}, "HSE06": {"moments_and_shares": "Hirshfeld's and Voronoi's, in our DFT code", "nearest_atoms_of_the_replaced_atom_Å": {"O": [2.36, 2.36, 2.36, 2.44, 2.73, 2.73, 2.73]}, "by_charge": {"+3": {"is_settled": false, "nearest_atoms_Å": {"O": [2.18, 2.24, 2.25, 2.25, 2.25, 2.29, 2.88]}, "guest_off_its_site_Å": 0.52, "largest_move_of_a_host_atom_Å": 1.32, "the_cell's_moment_μB": 1, "moment_on_the_guest_μB": 0.0, "highest_filled_orbital": {"eV": -0.06, "percent_on_the_guest": 1}, "lowest_empty_orbital": {"eV": 2.02, "percent_on_the_guest": 0}}, "+2": {"nearest_atoms_Å": {"O": [2.08, 2.08, 2.16, 2.19, 2.22, 3.03, 3.45]}, "guest_off_its_site_Å": 0.55, "largest_move_of_a_host_atom_Å": 1.87, "the_cell's_moment_μB": 0, "highest_filled_orbital": {"eV": -0.04, "percent_on_the_guest": 0}, "lowest_empty_orbital": {"eV": 4.82, "percent_on_the_guest": 13}}, "0": {"nearest_atoms_Å": {"O": [2.05, 2.05, 2.05, 2.17, 3.25, 3.25, 3.25]}, "guest_off_its_site_Å": 0.44, "largest_move_of_a_host_atom_Å": 0.25, "the_cell's_moment_μB": 0, "highest_filled_orbital": {"eV": -0.03, "percent_on_the_guest": 0}, "lowest_empty_orbital": {"eV": 4.64, "percent_on_the_guest": 33}}, "-2": {"nearest_atoms_Å": {"O": [2.42, 2.42, 2.42, 2.97, 2.97, 2.97, 3.42]}, "guest_off_its_site_Å": 0.25, "largest_move_of_a_host_atom_Å": 0.73, "the_cell's_moment_μB": 0, "highest_filled_orbital": {"eV": 2.28, "percent_on_the_guest": 40}, "lowest_empty_orbital": {"eV": 5.37, "percent_on_the_guest": 0}}}}, "DD-RSH-CAM": {"moments_and_shares": "Hirshfeld's and Voronoi's, in our DFT code", "nearest_atoms_of_the_replaced_atom_Å": {"O": [2.36, 2.36, 2.36, 2.44, 2.73, 2.73, 2.73]}, "by_charge": {"+4": {"is_settled": false, "nearest_atoms_Å": {"O": [2.12, 2.18, 2.2, 2.21, 2.23, 2.51, 2.74]}, "guest_off_its_site_Å": 0.68, "largest_move_of_a_host_atom_Å": 0.91, "the_cell's_moment_μB": 2, "moment_on_the_guest_μB": 0.0, "highest_filled_orbital": {"eV": -0.05, "percent_on_the_guest": 2}, "lowest_empty_orbital": {"eV": 2.86, "percent_on_the_guest": 1}}, "+3": {"is_settled": false, "nearest_atoms_Å": {"O": [2.16, 2.23, 2.23, 2.24, 2.24, 2.29, 2.88]}, "guest_off_its_site_Å": 0.52, "largest_move_of_a_host_atom_Å": 1.36, "the_cell's_moment_μB": 1, "moment_on_the_guest_μB": 0.0, "highest_filled_orbital": {"eV": -0.06, "percent_on_the_guest": 2}, "lowest_empty_orbital": {"eV": 3.73, "percent_on_the_guest": 0}}, "+2": {"nearest_atoms_Å": {"O": [2.08, 2.09, 2.17, 2.19, 2.2, 3.02, 3.48]}, "guest_off_its_site_Å": 0.56, "largest_move_of_a_host_atom_Å": 1.9, "the_cell's_moment_μB": 0, "highest_filled_orbital": {"eV": -0.06, "percent_on_the_guest": 0}, "lowest_empty_orbital": {"eV": 5.97, "percent_on_the_guest": 14}}, "0": {"nearest_atoms_Å": {"O": [2.05, 2.05, 2.05, 2.15, 3.31, 3.31, 3.31]}, "guest_off_its_site_Å": 0.48, "largest_move_of_a_host_atom_Å": 0.29, "the_cell's_moment_μB": 0, "highest_filled_orbital": {"eV": -0.04, "percent_on_the_guest": 0}, "lowest_empty_orbital": {"eV": 5.68, "percent_on_the_guest": 33}}, "-2": {"nearest_atoms_Å": {"O": [2.4, 2.41, 2.41, 2.99, 3.0, 3.0, 3.41]}, "guest_off_its_site_Å": 0.23, "largest_move_of_a_host_atom_Å": 0.74, "the_cell's_moment_μB": 0, "highest_filled_orbital": {"eV": 2.57, "percent_on_the_guest": 43}, "lowest_empty_orbital": {"eV": 6.39, "percent_on_the_guest": 0}}}}}, "structure": {"host": {"relaxed_in": "r²SCAN", "relaxed_by": "our DFT code", "cell": {"a": 3.935, "c": 6.127}, "sites": [["La", "2d", "1/3", "2/3", 0.2462], ["O", "1a", 0, 0, 0], ["O", "2d", "1/3", "2/3", 0.6461]], "starting_structure": "a calculated one from the Materials Project"}, "defect_in_r²SCAN": {"supercell_vectors_Å": [[7.871, 0.0, -6.127], [-3.935, 6.816, -6.127], [3.935, 6.816, 6.127]], "the_16_nearest_atoms_from_the_guest_by_charge_Å": {"+3, not settled": [["O", -0.05, -1.87, -1.18], ["O", 1.74, -0.87, 1.08], ["O", -1.75, -0.77, 1.16], ["O", 0.03, 1.53, 1.67], ["O", -1.6, 1.29, -0.99], ["O", 1.65, 1.27, -0.97], ["O", 0.02, 0.66, 2.74], ["La", -1.9, -0.86, -2.73], ["La", 1.98, -0.85, -2.68], ["O", 0.04, 0.27, -3.44], ["La", -1.93, -3.02, 0.51], ["La", 0.04, 2.49, -2.63], ["La", 1.96, -3.16, 0.4], ["La", -3.81, 0.29, 0.4], ["La", 3.82, 0.2, 0.43], ["La", 1.93, -0.92, 3.47]], "+2": [["O", -0.46, 2.0, 0.42], ["O", 1.52, -1.35, 0.52], ["O", -1.25, -1.56, -0.86], ["O", -0.58, -0.27, 2.11], ["O", 1.42, 0.77, -1.55], ["O", -0.43, -2.49, -1.71], ["O", -2.75, 1.08, -1.7], ["La", 3.5, -0.22, -0.07], ["La", -0.49, 1.98, 2.93], ["La", 1.52, 3.26, -0.12], ["La", 1.44, -1.38, 2.99], ["La", -0.54, 2.06, -3.08], ["La", 1.53, -1.24, -3.2], ["O", -0.51, -0.19, -3.81], ["La", 1.49, -3.64, -0.11], ["La", -2.46, 3.18, -0.15]], "0": [["O", 1.79, -1.04, 0.16], ["O", 0.0, 2.07, 0.17], ["O", -1.79, -1.03, 0.16], ["O", 0.0, 0.0, 2.21], ["O", 2.14, 1.2, -2.04], ["O", -0.03, -2.46, -2.05], ["O", -2.11, 1.26, -2.04], ["La", -1.98, -1.13, 2.77], ["La", 1.97, -1.15, 2.77], ["La", 0.01, 2.29, 2.78], ["La", 3.9, 0.03, -0.4], ["La", -1.97, 3.37, -0.4], ["La", -1.93, -3.4, -0.41], ["La", 1.97, 3.39, -0.41], ["La", 1.95, -3.4, -0.41], ["La", -3.92, 0.01, -0.41]], "-2": [["O", -1.91, -1.12, 0.98], ["O", -0.01, 2.22, 0.99], ["O", 1.93, -1.1, 0.99], ["O", 0.07, -2.64, -1.31], ["O", -2.33, 1.26, -1.31], ["O", 2.25, 1.39, -1.31], ["O", 0.0, 0.0, 3.43], ["O", 0.0, 0.0, -3.45], ["La", -1.97, -1.11, -2.73], ["La", 1.95, -1.15, -2.74], ["La", 0.02, 2.26, -2.73], ["La", -3.89, -0.02, 0.28], ["La", -1.88, -3.4, 0.24], ["La", 1.93, 3.38, 0.28], ["La", 1.96, -3.36, 0.28], ["La", 3.89, 0.07, 0.24]]}}}, "notes": {"on all the methods": ["Charges from +4 to −2 were calculated, in a supercell of 60 atoms whose images lie 10.0 Å apart. There, at one mean-value k-point, away from Γ, VASP relaxed 108 defect structures with PBEsol, and then, with r²SCAN, the best at each charge that the defect held. A relaxation stops, often at its first step in the second functional, once it is predicted to gain under 4 meV more in the first or 8 meV in the second (16 after its first step), and that gain is counted. One that runs out of steps may have up to 50 meV left. The size correction (after Kumagai and Oba) uses a static permittivity of 26 to 27 by axis. Of the structures in PBEsol, 56 began from random distortions, at charges of +3, +2, +1, 0, −1 and −2, and 30 of these came to no usable end. Where PBEsol left other forms near the best there, the lowest few were relaxed in r²SCAN too. Last, 13 in PBEsol began from the best structure of a nearby charge. That stage, with its finds carried to nearby charges, lowered the first supercell's own state by 0.10 eV at 0. Since the first supercell's size can decide between close structures, three more of them, at a charge of −2, were relaxed in r²SCAN in a larger one too. No clearly lower state came of that.", "An electron that might trap itself beside it wasn't sought.", "This In has no valence electron left to give once the defect's charge is 0, so at +2 the further holes are on the host's atoms.", "Only the nearest neighbours are listed, so longer bonds may be left out.", "Every value leaves out spin–orbit coupling, which in r²SCAN hardly changes the host's gap.", "The host was relaxed with its symmetry kept. On a coarser k-mesh that both codes took, VASP's gap with the supercell's PAW files differs from our DFT code's in HSE06 by +0.012 eV (+0.2%), and in DD-RSH-CAM by +0.013 eV (+0.2%).", "DD-RSH-CAM's share of exact exchange comes from the electronic permittivity in r²SCAN, and wasn't made self-consistent. Fitted to the screening in the random-phase approximation on r²SCAN's bands, its inverse range is 1.44 Å⁻¹.", "The search can still miss a lower structure. In 91 settled defects of a random sample, twelve further random starting structures at each charge that they held lowered the least energy at some Fermi level by over 0.1 eV in 11, in r²SCAN's first supercell. The median of those falls was 0.4 eV (17% of the gap), and the largest 1.9 eV. Counting unstable charges too, 27 of 424 states fell by over 0.1 eV. This record's values include no such further random structures.", "At a charge of 0, the stage with random starts replaced the search's earlier state, for a gain of under 0.5 eV. That earlier state didn't go on to any larger supercell or hybrid, where it could be the lower. ", "To scale any error here, 0.1 eV is 1.9% of this crystal's gap in HSE06. The tests and other runs of ours that the methods' notes cite mostly used earlier builds of the programs."], "on r²SCAN": ["At a charge of +4, HSE06's search found another spin lower, by up to 0.76 eV. That may not have been run or counted in r²SCAN, so its energy there may be too high, and a level wrong or missing.", "Aligned by the mean electrostatic potential, HSE06's valence-band top lies 0.69 eV below r²SCAN's, and its conduction-band bottom 0.35 eV above r²SCAN's, whose gap is 4.24 eV with the supercell's settings. Unless it is said below, a deep level stays put while those edges move, so its depth changes by that edge's shift.", "With r²SCAN, VASP also relaxed the states that are stable or nearly so in a larger supercell, of 120 atoms whose images lie 13.6 Å apart, and corrected them likewise. That changed their energies by −0.16 eV at +3, −0.01 eV at +2, −0.05 eV at +1, +0.02 eV at 0, +0.04 eV at −1 and +0.04 eV at −2. One more state was run in that cell, but at a charge of +1, not every run there finished and came to rest, so its energy is less sure. The results include those changes, while the structures and the relaxation that follows a capture are the first cell's. Any other charge takes the change of the nearest one that was repeated. Counting from the valence-band top, the first cell alone gave (+2/0) at 1.06 eV; (0/−2) at 3.55 eV. Not all of that is settled. A still larger cell might move (+3/+2) by up to as much again, either way.", "The level (+2/0) takes more than one electron at once (negative U), and there the charge +1 lies 0.26 eV higher with its hole self-trapped (and its self-interaction taken out). The level (0/−2) takes more than one electron at once, but there the charge −1 lies 0.04 eV higher, so near that a negative U isn't shown.", "At a charge of 0, it has 4 O at 2.07 to 2.21 Å, where La had 7 O at 2.37 to 2.73 Å (of which 3 O are now 3.20 Å away), and lies 0.4 Å off the site. At a charge of +2, it has 5 O at 2.09 to 2.24 Å, where La had 7 O at 2.37 to 2.73 Å (of which 2 O are now 3.05 to 3.41 Å away), and lies 0.5 Å off the site, and one O atom has moved 1.9 Å off its site, and two O have formed a bond of 1.50 Å. At a charge of −2, it has 5 O at 2.42 to 2.95 Å, where La had 7 O at 2.37 to 2.73 Å (of which 2 O are now 2.96 to 3.43 Å away), and one O atom has moved 0.7 Å away from the defect's site. At a charge of +3, with one unpaired electron and 72% of the atoms' spin on two O, it has 6 O at 2.22 to 2.30 Å, where La had 7 O at 2.37 to 2.73 Å (of which 1 O is now 2.82 Å away), and lies 0.5 Å off the site, and one O atom has moved 1.2 Å off its site, and two O have formed a bond of 1.38 Å.", "Of that relaxation, 0.30 eV is the correction for the cell's size, mostly for the ions' polarisation beyond it. The motion and its forces are only those within the cell. By the forces that set off that motion, the phonons' mean energy is 42 meV, and so the Huang–Rhys factor is 30. That makes the band 0.54 eV wide at half its height in the cold, and 0.66 eV at 300 K. The two states' parabolas cross 1.0 eV up, which is the classical barrier to capture without light. Any error in HSE06's gap passes into these energies. That isn't among the levels above, since the state at a charge of −1 misses being stable by 0.04 eV where it comes nearest. In that state, with one unpaired electron and 46% of the atoms' spin on one In, it has 4 O at 2.23 to 2.31 Å, where La had 7 O at 2.37 to 2.73 Å (of which 3 O are now 3.14 Å away). Stiff modes rule the phonons' mean energy, so the Huang–Rhys factor is a lower bound. The hole is taken from its band's edge, though by this method it first traps itself in this crystal, by 0.55 eV, which would lower the zero-phonon line by as much. In our tests of an earlier version of this method in GaN, emission peaks were 0.15 to 0.9 eV too low, or 4 to 26% of its gap.", "Much of the conduction-band bottom lies on La, whose 4f levels r²SCAN misplaces, so the defect's levels are less sure than usual.", "At a charge of +3 the last hole lies on the host, is repelled by the defect, and is bound by less than the valence-band top moves from r²SCAN to HSE06, so that charge isn't counted. Whether a charge more positive than +2 is stable isn't known, since that turns on an energy that this method can't give.", "These numbers aren't settled, and are only for information. With the Fermi level at the valence-band top, the formation energy came out at −0.06 eV at a charge of +4 and −1.15 eV at +3. Counted from the valence-band top, the runs put the level (+3/+2) at 0.13 eV.", "With the Fermi level at the valence-band top, the formation energy is 0.32 eV at a charge of +1. By these runs that charge is never stable.", "O₂ is taken as no richer than at 1000 K and 1 bar, and all else is at 0 K. With the Fermi level less than 0.51 eV above the valence-band top, or less than 1.15 eV below the conduction-band bottom, its energy is below zero, so it would form until it had pushed the Fermi level back.", "By this method, but for the move of the valence-band top to HSE06's, the last hole at a charge of +2 is bound hardly more deeply, if at all, than one that traps itself in the perfect crystal, which gains 0.55 eV with its self-interaction avoided. So it may belong or pass to the host, and that charge may not be stable. HSE06 often makes so wide a gap too narrow, by a few tenths of an eV or, in the widest, by over 2 eV, so levels may lie further from one edge or both than is given, and one just inside the true gap may be missed. The edges' error also passes into the formation energies of charged states, and of those with a shallow or localised carrier.", "At a charge of +2, some of the holes are in a bond between the host's own O atoms. In r²SCAN the lowest such bond that we found in the perfect crystal, calculated likewise, has its own level (+2/0) 0.62 eV above the valence-band top. To move two of the defect's holes into one far away would cost 0.91 eV at +2.", "The chemical potentials rest on energies at 0 K in r²SCAN, by our DFT code, of the elements, the host and any competing phases, each relaxed within its symmetry and searched for lower magnetic states in small cells. Those phases were picked from lists of known and predicted crystals by earlier calculations and learned potentials' estimates, so one may have been missed. Unmeasured cells that seem to be only the host with a little of the guest weren't counted.", "The formation energy depends only on the difference between the two chemical potentials, and other pairs may give the same.", "Between the charges +3 and +2 this In's Bader charge changes by only 0.02 e, so the carriers that make that difference probably lie mostly on the host's atoms.", "Between the charges +2 and 0 this In's Bader charge changes by only 0.04 e, so the carriers that make that difference probably lie mostly on the host's atoms."], "on HSE06": ["Our DFT code then relaxed the perfect cell and eight of the defect's structures in HSE06, on the same lattice. The perfect cell's atoms moved by up to 0.01 Å, which gained 0.01 eV, and the defect's structures were given the same moves beforehand. The valence-band top and the gap of 5.23 eV are HSE06's by our DFT code for the crystal's own cell, whose atoms were relaxed likewise, but on a k-mesh and with its symmetry kept. That narrowed the gap by 0.05 eV.", "A charge of +3 isn't counted, since in r²SCAN the last carrier at +3 lies on the host, and is repelled by the defect.", "At each structure's end our DFT code searched for a lower electronic state, with the net spin free. The atoms were held in that search, so it can miss a state that is lower only once they have moved. At a charge of +4 the state that counts is that search's, with two unpaired electrons, and lies 0.76 eV below the state with no net spin from which the search began, which is part of its gain on relaxing.", "With r²SCAN, VASP also relaxed the states that are stable or nearly so in a larger supercell, of 120 atoms whose images lie 13.6 Å apart, and corrected them likewise. That changed their energies by −0.16 eV at +3, −0.01 eV at +2, −0.05 eV at +1, +0.02 eV at 0, +0.04 eV at −1 and +0.04 eV at −2. One more state was run in that cell, but at a charge of +1, not every run there finished and came to rest, so its energy is less sure. HSE06 wasn't run in that cell, and its energies at those charges are given the same changes. A still larger cell might move a level by up to as much again, either way. Any other charge takes the change of the nearest one that was repeated.", "As the Fermi level rises through the gap, the defect's charge seems to go from +3 to +2, then 0, then −2. (+3/+2) isn't settled, and came out 0.08 eV above the valence-band top and 5.16 eV below the conduction-band bottom. (+2/0) lies 1.20 eV above the valence-band top and 4.03 eV below the conduction-band bottom. It takes more than one electron at once (negative U), and there the charge +1 lies 0.45 eV higher. (0/−2) lies 3.56 eV above the valence-band top and 1.67 eV below the conduction-band bottom. It takes more than one electron at once (negative U), and there the charge −1 lies 0.13 eV higher.", "Counting from the valence-band top, the study from r²SCAN's energies, in HSE06's gap of 5.28 eV on r²SCAN's structure, has (+3/+2) at 0.13 eV; (+2/0) at 1.08 eV; (0/−2) at 3.56 eV. Not all of that study's levels are settled.", "At a charge of 0, it has 4 O at 2.05 to 2.17 Å, where La had 7 O at 2.36 to 2.73 Å (of which 3 O are now 3.25 Å away), and lies 0.4 Å off the site. At a charge of +2, it has 5 O at 2.08 to 2.22 Å, where La had 7 O at 2.36 to 2.73 Å (of which 2 O are now 3.03 to 3.45 Å away), and lies 0.5 Å off the site, and one O atom has moved 1.9 Å off its site, and two O have formed a bond of 1.48 Å. At a charge of −2, it has 3 O at 2.42 Å, where La had 7 O at 2.36 to 2.73 Å (of which 4 O are now 2.97 to 3.42 Å away), and one O atom has moved 0.7 Å away from the defect's site. At a charge of +3, with one unpaired electron and 90% of the atoms' spin on two O, it has 6 O at 2.18 to 2.29 Å, where La had 7 O at 2.36 to 2.73 Å (of which 1 O is now 2.88 Å away), and lies 0.5 Å off the site, and one O atom has moved 1.3 Å off its site, and two O have formed a bond of 1.30 Å.", "The defect's own relaxation in HSE06 gained 1.10 eV at +4, 0.16 eV at +3, 0.04 eV at +2, 0.06 eV at +1, 0.02 eV at 0, 0.02 eV at −1 and 0.02 eV at −2.", "The following capture's numbers are only for information, and aren't settled, since one of its two states isn't counted as stable. At a charge of −2 the defect can capture a hole from the valence-band top, which frees 3.44 eV. Of that relaxation, 0.32 eV is the correction for the cell's size, mostly for the ions' polarisation beyond it. The motion and its forces are only those within the cell. By the forces that set off that motion, the phonons' mean energy is 43 meV, and so the Huang–Rhys factor is 29. That makes the band 0.55 eV wide at half its height in the cold, and 0.66 eV at 300 K. The two states' parabolas cross 0.95 eV up, which is the classical barrier to capture without light. Any error in HSE06's gap passes into these energies. This capture is at the level (−1/−2), 3.44 eV above the valence-band top and 1.80 eV below the conduction-band bottom. That isn't among the levels above, since the state at a charge of −1 misses being stable by 0.13 eV where it comes nearest. In that state, with one unpaired electron and 43% of the atoms' spin on one In, it has 4 O at 2.22 to 2.29 Å, where La had 7 O at 2.36 to 2.73 Å (of which 3 O are now 3.17 Å away).", "Much of the conduction-band bottom lies on La, whose 4f levels r²SCAN misplaces, so the defect's levels are less sure than usual. That near the valence-band top, and at so high a charge, (+3/+2) may not lie in the gap at all, given the error of the correction for the cell's size.", "In the study in r²SCAN, but for the move of the valence-band top to HSE06's, the last hole at a charge of +2 is bound hardly more deeply, if at all, than one that traps itself in the perfect crystal, which gains 0.55 eV with its self-interaction avoided. So it may belong or pass to the host, and that charge may not be stable. HSE06 often makes so wide a gap too narrow, by a few tenths of an eV or, in the widest, by over 2 eV, so levels may lie further from one edge or both than is given, and one just inside the true gap may be missed.", "The search can miss holes that are trapped on separate anions, and the hybrid was given a further start for them only where its notes say so, on one choice of atoms. So a state with several holes may lie lower than any here, by some tenths of an eV or more, which would move or add levels on the valence band's side.", "At a charge of +2, some of the holes are in a bond between the host's own O atoms. In HSE06 the lowest such bond that we found in the perfect crystal, calculated likewise, has its own level (+2/0) 0.79 eV above the valence-band top. To move two of the defect's holes into one far away would cost 0.84 eV at +2."], "on DD-RSH-CAM": ["Our DFT code then relaxed the perfect cell and eight of the defect's structures in DD-RSH-CAM, on the same lattice. The perfect cell's atoms moved by up to 0.01 Å, which gained 0.03 eV, and the defect's structures were given the same moves beforehand. The valence-band top and the gap of 6.23 eV are DD-RSH-CAM's by our DFT code for the crystal's own cell, whose atoms were relaxed likewise, but on a k-mesh and with its symmetry kept. That narrowed the gap by 0.07 eV. DD-RSH-CAM's share of exact exchange falls from 100% at short range to 22% at long range, which is the inverse of the crystal's electronic permittivity, and is half way between at 0.3 Å.", "A charge of +4 or +3 isn't counted, since in r²SCAN the last carrier at +3 lies on the host, and is repelled by the defect.", "At each structure's end our DFT code searched for a lower electronic state, with the net spin free. The atoms were held in that search, so it can miss a state that is lower only once they have moved. At a charge of +4 the state that counts is that search's, with two unpaired electrons, and lies 1.16 eV below the state with no net spin from which the search began, which is part of its gain on relaxing.", "With r²SCAN, VASP also relaxed the states that are stable or nearly so in a larger supercell, of 120 atoms whose images lie 13.6 Å apart, and corrected them likewise. That changed their energies by −0.16 eV at +3, −0.01 eV at +2, −0.05 eV at +1, +0.02 eV at 0, +0.04 eV at −1 and +0.04 eV at −2. One more state was run in that cell, but at a charge of +1, not every run there finished and came to rest, so its energy is less sure. DD-RSH-CAM wasn't run in that cell, and its energies at those charges are given the same changes. A still larger cell might move a level by up to as much again, either way. Any other charge takes the change of the nearest one that was repeated.", "As the Fermi level rises through the gap, the defect's charge seems to go from +4 to +3, then +2, then 0, then −2. (+4/+3) isn't settled, and came out 0.46 eV above the valence-band top and 5.77 eV below the conduction-band bottom. (+3/+2) isn't settled, and came out 0.84 eV above the valence-band top and 5.39 eV below the conduction-band bottom. (+2/0) lies 1.98 eV above the valence-band top and 4.25 eV below the conduction-band bottom. It takes more than one electron at once (negative U), and there the charge +1 lies 0.27 eV higher. (0/−2) lies 4.30 eV above the valence-band top and 1.93 eV below the conduction-band bottom. It takes more than one electron at once (negative U), and there the charge −1 lies 0.11 eV higher.", "Counting from the valence-band top, the study from r²SCAN's energies, in HSE06's gap of 5.3 eV, has (+3/+2) at 0.13 eV; (+2/0) at 1.08 eV; (0/−2) at 3.56 eV. That puts (+3/+2) 5.15 eV, (+2/0) 4.21 eV and (0/−2) 1.72 eV below HSE06's conduction-band bottom. Not all of that study's levels are settled.", "At a charge of 0, it has 4 O at 2.05 to 2.15 Å, where La had 7 O at 2.36 to 2.73 Å (of which 3 O are now 3.31 Å away), and lies 0.5 Å off the site. At a charge of +2, it has 5 O at 2.08 to 2.20 Å, where La had 7 O at 2.36 to 2.73 Å (of which 2 O are now 3.02 to 3.48 Å away), and lies 0.6 Å off the site, and one O atom has moved 1.9 Å off its site, and two O have formed a bond of 1.45 Å. At a charge of −2, it has 3 O at 2.41 Å, where La had 7 O at 2.36 to 2.73 Å (of which 4 O are now 2.99 to 3.41 Å away), and one O atom has moved 0.7 Å away from the defect's site. At a charge of +3, with one unpaired electron and 93% of the atoms' spin on two O, it has 6 O at 2.16 to 2.29 Å, where La had 7 O at 2.36 to 2.73 Å (of which 1 O is now 2.88 Å away), and lies 0.5 Å off the site, and one O atom has moved 1.4 Å off its site, and two O have formed a bond of 1.28 Å. At a charge of +4, with two unpaired electrons and 90% of the atoms' spin on two O, it has 6 O at 2.12 to 2.51 Å, where La had 7 O at 2.36 to 2.73 Å (of which 1 O is now 2.74 Å away), and lies 0.7 Å off the site, and 2 O atoms have moved 0.8 to 0.9 Å off their sites, and two O have formed a bond of 1.18 Å.", "The defect's own relaxation in DD-RSH-CAM gained 2.10 eV at +4, 0.30 eV at +3, 0.08 eV at +2, 0.13 eV at +1, 0.05 eV at 0, 0.05 eV at −1 and 0.04 eV at −2.", "The following capture's numbers are only for information, and aren't settled, since one of its two states isn't counted as stable. At a charge of +2 the defect can capture an electron from the conduction-band bottom, which frees 3.98 eV. The atoms then move, by 9.3 amu^½ Å in mass-weighted distance, and give 3.34 eV to phonons, so the emission peaks at 0.64 eV. Of that relaxation, 0.32 eV is the correction for the cell's size, mostly for the ions' polarisation beyond it. The motion and its forces are only those within the cell. Any error in DD-RSH-CAM's gap passes into these energies. So this capture's relaxation may include a step from one well to another, which one pair of parabolas doesn't describe, and no phonon energy, Huang–Rhys factor, barrier or width is given. This capture is at the level (+2/+1), 2.25 eV above the valence-band top and 3.98 eV below the conduction-band bottom. That isn't among the levels above, since the state at a charge of +1 misses being stable by 0.27 eV where it comes nearest. In that state, with one unpaired electron and 83% of the atoms' spin on one O, it has 4 O at 2.04 to 2.12 Å, where La had 7 O at 2.36 to 2.73 Å (of which 3 O are now 3.20 to 3.36 Å away), and lies 0.4 Å off the site, and one O atom has moved 1.0 Å off its site.", "Much of the conduction-band bottom lies on La, whose 4f levels r²SCAN misplaces, so the defect's levels are less sure than usual.", "In the study in r²SCAN, but for the move of the valence-band top to HSE06's, the last hole at a charge of +2 is bound hardly more deeply, if at all, than one that traps itself in the perfect crystal, which gains 0.55 eV with its self-interaction avoided. So it may belong or pass to the host, and that charge may not be stable. In our tests on oxides of Zn, Cd or main-group metals, DD-RSH-CAM's gap was usually wider than the measured one, in nine of them by 0.7 eV on average. So this gap may be too wide, and levels may lie nearer one edge or both than is given.", "The search can miss holes that are trapped on separate anions, and the hybrid was given a further start for them only where its notes say so, on one choice of atoms. So a state with several holes may lie lower than any here, by some tenths of an eV or more, which would move or add levels on the valence band's side.", "At a charge of +2, some of the holes are in a bond between the host's own O atoms. In DD-RSH-CAM the lowest such bond that we found in the perfect crystal, calculated likewise, has its own level (+2/0) 1.58 eV above the valence-band top. To move two of the defect's holes into one far away would cost 0.80 eV at +2."]}, "run_times": ["HSE06 single point, with a search for lower states, in our DFT code, 2 runs (60 atoms): 315 to 403 s each on 8 vCPUs (AMD EPYC).", "HSE06 relaxation, with a search for lower states, in our DFT code, 10 runs (60 atoms): 194 to 9,410 s each on 8 vCPUs (AMD EPYC, Intel Xeon).", "HSE06 band edges of the host in our DFT code (5 atoms): 12 s on 16 vCPUs (AMD EPYC).", "HSE06 relaxation of the host's own cell in our DFT code (5 atoms): 23 s on 8 vCPUs (AMD EPYC).", "HSE06 band edges of the host in our DFT code (5 atoms): 26 s on 8 vCPUs (AMD EPYC).", "DD-RSH-CAM single point, with a search for lower states, in our DFT code, 2 runs (60 atoms): 382 to 1,064 s each on 8 vCPUs (AMD EPYC, Intel Xeon).", "DD-RSH-CAM relaxation, with a search for lower states, in our DFT code, 10 runs (60 atoms): 399 to 5,466 s each on 8 vCPUs (AMD EPYC, Intel Xeon).", "DD-RSH-CAM band edges of the host in our DFT code (5 atoms): 14 s on 16 vCPUs (AMD EPYC).", "DD-RSH-CAM relaxation of the host's own cell in our DFT code (5 atoms): 40 s on 8 vCPUs (Intel Xeon).", "DD-RSH-CAM band edges of the host in our DFT code (5 atoms): 98 s on 8 vCPUs (Intel Xeon).", "HSE06 single point of a reference in our DFT code, 2 runs (1 to 4 atoms): 26 to 67 s each on 8 vCPUs (AMD EPYC).", "r²SCAN single point, with a search for lower states, in our DFT code, 5 runs (60 atoms): 45 to 80 s each on 8 vCPUs (AMD EPYC, Intel Xeon).", "r²SCAN single point of a reference in our DFT code, 2 runs (1 to 4 atoms): 4 to 5 s each on 8 vCPUs (AMD EPYC).", "G₀W₀ of the host in our DFT code (5 atoms): 14 s on 16 vCPUs (AMD EPYC).", "G₀W₀ of a doped supercell in our DFT code, 3 runs (60 atoms): 118 to 365 s each on 16 vCPUs (Intel Xeon)."]}